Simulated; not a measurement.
{"material": "amorphous Si₈₈C₇H₅ at 2.243 g/cm³", "nominal_atomic_percent": {"C": 7.0, "H": 5.0, "Si": 88.0}, "how_its_cells_were_made": "Learned potentials (NEPs) cooled 6 melts of about 105 atoms (starting temperature 2200 to 2500 K) at 4.9 to 330 K/ps, at the stated density. Of several coolings of each, the amorphous one of lowest energy was annealed by the learned potential PET-MAD. The amorphous ones were 5 from NEP89 and 1 from the NEP fitted to PBEsol. VASP, in r²SCAN+rVV10 without spin, then relaxed each glass's atoms at 0 K. Springs hindered gas molecules from forming while it was hot. The density is an input. So fast a quench leaves far more dangling bonds than a real film has, and the composition may really crystallise or unmix.", "cell": "Number 5 of 6. One cell's values scatter about the glass's.", "atoms_in_the_cell": {"C": 8, "H": 4, "Si": 92}, "structure": {"method": "A learned potential's quench, last relaxed in r²SCAN+rVV10 by our DFT code.", "cubic_cell_side_angstrom": 12.572, "positions_angstrom": {"C": [[12.07, 7.26, 3.58], [4.53, 4.59, 10.15], [8.27, 0.3, 11.53], [6.94, 6.49, 3.13], [5.67, 7.13, 8.92], [9.56, 10.94, 0.25], [7.54, 4.72, 9.6], [11.63, 0.24, 11.7]], "H": [[0.05, 7.72, 0.96], [12.02, 9.62, 2.24], [10.48, 10.39, 0.01], [5.87, 2.54, 8.95]], "Si": [[4.16, 5.94, 1.2], [9.49, 10.51, 7.55], [12.41, 3.0, 7.26], [5.71, 9.06, 8.8], [2.3, 5.45, 8.05], [0.08, 6.09, 8.78], [6.03, 6.6, 12.35], [11.71, 7.33, 7.02], [3.55, 0.55, 5.06], [10.06, 12.53, 4.81], [2.65, 8.03, 10.51], [6.14, 10.29, 10.76], [6.89, 0.78, 0.26], [7.9, 7.37, 6.16], [5.83, 4.02, 9.01], [5.8, 0.23, 4.51], [11.19, 5.16, 12.32], [6.24, 12.46, 6.86], [8.37, 11.04, 11.29], [5.53, 8.91, 12.5], [10.75, 7.3, 11.66], [2.83, 11.13, 3.98], [2.04, 3.12, 8.16], [5.77, 6.82, 7.02], [3.12, 11.65, 8.66], [8.88, 4.72, 8.2], [12.06, 9.86, 9.68], [9.84, 2.17, 1.48], [7.75, 6.33, 1.36], [9.97, 0.19, 12.44], [11.79, 9.21, 3.66], [10.64, 3.43, 10.92], [1.69, 2.17, 10.29], [12.16, 0.7, 7.38], [9.5, 6.92, 7.74], [3.2, 9.1, 0.04], [3.73, 8.02, 6.23], [7.1, 10.23, 7.14], [11.91, 9.73, 7.17], [12.28, 1.94, 11.75], [12.39, 0.24, 5.04], [11.17, 4.2, 8.81], [7.79, 3.34, 6.49], [0.23, 7.77, 10.42], [5.95, 3.18, 2.3], [6.27, 8.36, 3.5], [3.75, 3.23, 11.09], [2.87, 7.79, 2.03], [10.36, 6.65, 2.97], [9.2, 1.84, 3.68], [8.45, 6.07, 4.3], [8.23, 3.48, 10.9], [0.61, 10.57, 5.01], [6.57, 9.86, 1.77], [3.97, 8.9, 3.98], [0.43, 2.28, 3.85], [5.8, 12.05, 2.11], [0.58, 4.77, 1.06], [2.39, 6.13, 5.81], [4.29, 11.86, 10.72], [7.48, 1.4, 10.19], [3.4, 9.32, 8.36], [11.86, 3.99, 5.17], [6.96, 2.17, 4.15], [2.57, 11.35, 12.31], [3.99, 0.77, 7.33], [9.7, 9.94, 9.74], [5.64, 4.49, 6.67], [12.24, 2.68, 1.58], [7.01, 6.48, 10.13], [9.69, 4.83, 1.52], [0.06, 6.28, 5.12], [7.69, 9.38, 5.05], [9.45, 3.88, 4.84], [2.81, 2.58, 4.1], [3.68, 2.26, 1.96], [1.13, 0.13, 9.2], [9.56, 7.87, 1.13], [0.3, 11.63, 11.08], [9.12, 7.67, 9.95], [4.0, 6.25, 9.57], [3.39, 12.36, 1.79], [2.86, 4.04, 0.57], [5.29, 1.35, 11.16], [3.98, 4.57, 4.92], [7.65, 2.98, 0.65], [0.65, 6.94, 2.09], [5.41, 5.3, 3.07], [7.89, 1.3, 7.78], [9.61, 10.3, 3.96], [9.85, 0.18, 7.17], [8.88, 10.04, 1.71]]}}, "density": {"method": "It's an input.", "g_per_cm3": 2.24}, "pressure": {"method": "The static pressure at that density, in r²SCAN+rVV10 by our DFT code.", "known_error": "It was within 1.5 GPa of VASP's in 19 films. It depends on the quench, and isn't a prediction of a deposited film's stress.", "gpa": -3.1}, "thermal_conductivity": {"method": "Calculated by the harmonic theory of Allen and Feldman, in r²SCAN+rVV10 without spin, by our plane-wave PAW DFT code. That relaxed the cell's atoms again at its volume, to 0.003 eV/Å, and found its force constants by perturbation theory, at 500 eV and the k-point (¼, ¼, ¼). They were interpolated to 4×4×4 wavevectors. The long-ranged forces of the Born charges are left out in this cell, where the filled and empty levels at that k-point, which may be a defect's, lie within 0.5 eV, and the levels there are smeared by 0.05 eV. A mode's diffusivity sums its couplings to the others by the heat flux, and we gave that sum's delta function a Gaussian's standard deviation of 1.1 meV, which is four spacings of the lower half of the modes. The modes have Bose–Einstein statistics, and the structure is frozen at every temperature. Anharmonicity, the long free paths of sound waves, any electrons' heat and a film's interfaces are left out.", "known_error": "It failed its check, and can read far too low. For 17 films of silicon nitride, silicon and carbon at room temperature, it gave a median 0.7 of the measured value, and 0.4 to 1.0 for eight in ten. It told them apart no better than one constant does. Hydrogenated silicon came out at a third of the measured value, and a bulk diamond-like carbon at under a tenth. Three carbon films read 0.8 to 1.5 at room temperature, and 0.4 to 0.9 at 100 K.", "cautions": ["Some of these results are doubtful; see the notes after them."], "at_300_k_w_per_m_k": 0.73, "along_x_y_and_z_at_300_k_w_per_m_k": [0.764, 0.735, 0.691], "by_temperature_w_per_m_k": {"100 K": 0.439, "150 K": 0.578, "200 K": 0.656, "250 K": 0.702, "300 K": 0.73, "400 K": 0.761, "500 K": 0.776, "600 K": 0.785}, "notes_on_the_results": {"cautions": ["In this cell, halving or doubling the Gaussian changes the value at 300 K by 11%.", "In this cell, halving or doubling the Gaussian changes the value at 100 K by 17%."]}}, "run_times": ["r²SCAN+rVV10 relaxation, perturbation theory and Allen–Feldman sums in our DFT code (104 atoms): 1,548 s on 16 vCPUs (AMD EPYC)."]}